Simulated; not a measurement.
{"formula": "Rb3FeF6", "space_group": "Fm-3m", "property": "surface energy and band edges", "of": {"face": "(1 1 0)", "termination": "2 F, with Rb3FeF2 at 1.37 Å beneath it as cut"}, "method": {"name": "r²SCAN+U (U = 2.5 eV on Fe) on a slab", "program": "dft"}, "notes": ["The cut breaks 27.3 Rb–F (2.61 to 3.23 Å) bonds per nm², for the two new faces together.", "With a U, the d or f electrons at a face may have several states, and no other was sought.", "The slab is bare and stoichiometric. A learned potential (PET-OMat) chose its cut and starting positions, from which r²SCAN+U relaxed it, with its middle held.", "The remaining notes are on the crystal's structure and ground state.", "In our tests on five chlorides and bromides, the gap in r²SCAN with a U was up to 1.5 eV too narrow. We have tested no fluoride, whose gap may be several eV too narrow.", "r²SCAN+U can choose the wrong magnetic order, or give one to a crystal that really has none."], "caution": "Some of these results are doubtful; see the notes after them.", "values": {"surface_energy_J_per_m2": null, "ionisation_energy_eV": null, "electron_affinity_eV": null}, "structure": {"cell": {"a": 9.096}, "sites": [["Rb", "4a", 0, 0, 0], ["Rb", "8c", 0.25, 0.25, 0.25], ["Fe", "4b", 0.5, 0.5, 0.5], ["F", "24e", 0.2869, 0, 0]], "relaxed_in": "r²SCAN+U (U = 2.5 eV on Fe)", "starting_structure": "a calculated one from the Materials Cloud three-dimensional crystals database, as copied in the data set Massive Atomic Diversity", "slab": {"atoms": 120, "thickness_A": 19.3, "surface_cell": {"a": 11.14, "b": 11.14, "gamma": 70.5}}}, "ground_state": {"method": "r²SCAN+U", "program": "dft", "energy_above_hull_meV_per_atom": 18, "magnetic_order": "antiferromagnetic", "kind_of_order_is_decided_in_this_method": false}, "notes_on_the_results": {"notes": ["More than 3.5 Å below the face, neighbouring atoms move 0.6 Å against each other as the slab relaxes, so it may no longer be a piece of this crystal. So its figures are unreliable, and none is given as a value.", "The remaining notes are on the crystal's structure and ground state.", "The crystal lies 18 meV per atom above another structure of this formula, one built by analogy with a form of Na₃FeF₆, in space group P2_1/c.", "The magnetic order is undecided, since the lowest states are too close to rank with confidence.", "The gap depends on the order: in r²SCAN+U and on the same k-points, another state, with a net moment of 5.0 μB per formula unit, has a gap that is 0.16 eV narrower."], "on_the_method": {"known_error": "None applies, since it gives no value."}}, "run_times": {"this_property": ["The learned potential PET-OMat, first guess at the structure, which DFT may not use (20 atoms): 9 s on 4 vCPUs (AMD EPYC).", "The learned potential PET-OMat, screening and relaxations of candidate slabs, 4 runs: from 2.1 min (at most 96 atoms, 1 face) to 6.6 min (at most 96 atoms, 5 faces) on 16 vCPUs, summing to 17 min.", "r²SCAN+U single point, 10 runs (spin-polarised): from 10 s (40 atoms, 24 k-points) to 4.0 min (100 atoms, 8 k-points, cell with vacuum) on 16 vCPUs, summing to 16 min.", "r²SCAN+U single point, 2 runs (20 atoms, spin-polarised): 27 s (32 k-points) and 44 s (48 k-points) on 4 vCPUs (Intel Xeon).", "r²SCAN+U relaxation in a fixed cell, 8 runs (spin-polarised, cell with vacuum): from 82 s (120 atoms, 4 k-points, 8 steps) to 7.3 min (100 atoms, 6 k-points, 8 steps) on 16 vCPUs, summing to 27 min.", "r²SCAN+U single point with band energies, 4 runs (bands at 14 k-points, spin-polarised, cell with vacuum): from 5.0 min (100 atoms, 8 k-points) to 8.4 min (120 atoms, 4 k-points) on 16 vCPUs (Intel Xeon), summing to 26 min.", "r²SCAN+U single point with band energies, 2 runs (20 atoms, bands at 1 k-point, spin-polarised): 13 s (16 k-points) and 15 s (25 k-points) on 4 vCPUs (Intel Xeon).", "HSE06 single point with band energies (20 atoms, 16 k-points, bands at 2 k-points, spin-polarised): 39 s on 16 vCPUs (AMD EPYC).", "Together these used 23 vCPU-hours.", "These runs were for 4 cuts of its faces together."]}}